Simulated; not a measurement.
{"formula": "Ge2SeS", "space_group": "Pmc2_1", "property": "electric field gradients and quadrupole couplings", "method": {"name": "r²SCAN+rVV10", "program": "dft", "known_error": "In our tests on 74 crystals, 83 quadrupole couplings of various elements lay typically 10% from the measured ones, and within 25% four times in five, though small ones can be far off."}, "notes": ["The gradients are for atoms at rest. Vzz is the tensor's principal value of largest size. A coupling is the size of eQVzz/h, for the isotope's tabulated quadrupole moment Q (Stone, IAEA, INDC(NDS)-0833, 2021). A site's number counts its element's sites in the structure's order.", "The remaining notes are on the crystal's structure and ground state.", "The gap in r²SCAN+rVV10 is typically 20 to 30% too narrow, by our tests."], "values": {"sites": {"Ge1": {"Vzz_1e21_V_per_m2": -8.16, "asymmetry": 0.22, "isotope": "73Ge", "quadrupole_coupling_size_MHz": 38.7, "highest_NQR_line_MHz": 6.42}, "Ge2": {"Vzz_1e21_V_per_m2": -8.18, "asymmetry": 0.26, "isotope": "73Ge", "quadrupole_coupling_size_MHz": 38.8, "highest_NQR_line_MHz": 6.43}, "Se": {"Vzz_1e21_V_per_m2": -10.9, "asymmetry": 0.32}, "S": {"Vzz_1e21_V_per_m2": -6.83, "asymmetry": 0.08, "Vzz_axis": "at 59° to its shortest bond (to Ge)", "isotope": "33S", "quadrupole_coupling_size_MHz": 11.5, "highest_NQR_line_MHz": 5.73}}}, "structure": {"cell": {"a": 3.703, "b": 4.499, "c": 10.748}, "sites": [["Ge", "2a", 0, 0.1086, 0], ["Ge", "2b", 0.5, 0.3558, 0.2485], ["Se", "2a", 0, 0.2617, 0.7685], ["S", "2b", 0.5, 0.2392, 0.4682]], "relaxed_in": "r²SCAN+rVV10", "starting_structure": "a calculated one from the Materials Project"}, "ground_state": {"method": "r²SCAN+rVV10", "program": "dft", "energy_above_hull_meV_per_atom": 31, "magnetic_order": "none"}, "notes_on_the_results": {"notes": ["Among the atoms of S, Vzz lies along 2 different directions.", "By Löwdin's projections, S's p orbital along the axis of Vzz holds 1.63 electrons, and the two across it 1.41 each on average. These counts move charge from anions to cations, so they compare only between sites with like neighbours, and to about 0.03 electron. In our tests such counts followed large changes of a gradient, but not always those of about 10%."]}, "run_times": {"this_property": ["r²SCAN+rVV10 single point with electric field gradients (8 atoms, 210 k-points): 18 s on 4 vCPUs (AMD EPYC).", "r²SCAN+rVV10 single point (8 atoms, 210 k-points): 24 s on 4 vCPUs (AMD EPYC).", "Together these used 2.8 vCPU-minutes."]}}